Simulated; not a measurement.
{"formula": "C4H14MgN2O10P2", "space_group": "P2_1", "property": "relaxed structure and formation energy", "method": {"name": "r²SCAN+rVV10", "program": "dft", "known_error": "On molecular and organic crystals with hydrogen in our tests, none with a Hubbard U, it put 14 formation energies 0.1 eV per atom below their measured enthalpies, and made volumes 5% too small, on average. Its competing phases and elements may have used any of our builds. Put on one zero, their energies agreed within 0.13 meV per atom in nine of ten, but about one magnetic run in fifty ended in another state."}, "notes": ["The hull is built from a list of measured and predicted phases of these elements, in the same method. Most of those were relaxed by a learned potential and then loosely by DFT, which in a few left the potential's cell as it was.", "The formation energy leaves out zero-point energy, which matters with so much hydrogen, and in our tests those of compounds rich in N–H bonds lay 0.06 to 0.19 eV per atom below their measured enthalpies.", "An organic compound can lie far above the hull and still keep, since its bonds change only over high barriers.", "The groups are judged by their atoms' distances, and leave out bonds to metals.", "A label such as N1 counts that element's sites, in the structure's order.", "The formation energy is relative to N₂ molecules, H₂ molecules, hcp Mg, graphite, black P (measured enthalpies usually start from red P or else from white P, which lies higher) and O₂ molecules.", "Our list of phases has no other structure of this formula, so none was compared.", "The gap in r²SCAN+rVV10 is typically 20 to 30% too narrow, by our tests."], "values": {"formation_energy_eV_per_atom": -1.11, "energy_above_hull_meV_per_atom": 142, "cohesive_energy_eV_per_atom": 4.46, "band_gap_eV": 4.38, "gap_is_direct": true, "least_direct_gap_eV": 4.38, "density_g_per_cm3": 1.99, "volume_Å3_per_atom": 8.52, "magnetic_order": "none", "covalent_groups_of_non_metals_per_formula_unit": {"C2H10N2": 1, "H2PO3": 2, "C2O4": 1}, "dimensions_of_bonding": 2, "is_polar": true, "nearest_neighbours_Å": {"H–O": 0.99, "N–H": 1.02, "H–C": 1.09, "C–O": 1.25, "H–P": 1.4, "P–O": 1.49, "Mg–O": 2.03}, "neighbours": {"N1 and N2": "3 H at 1.02 to 1.04 Å and 1 C at 1.48 Å", "H1, H2, H12, H13 and H14": "1 N at 1.03 to 1.04 Å, facing 1 O at 1.75 to 1.88 Å (N–H···O 146 to 163°)", "H3": "1 N at 1.02 Å, facing 1 O at 2.21 Å (N–H···O 151°)", "H4 and H11": "1 O at 0.99 Å, facing 1 O at 1.59 to 1.60 Å (O–H···O 176 to 178°)", "H5, H7, H8 and H10": "1 C at 1.09 Å", "H6 and H9": "1 P at 1.40 Å", "Mg": "6 O at 2.03 to 2.15 Å [MgO₆ octahedron, angles 79 to 98°]", "C1 and C3": "2 H at 1.09 Å (108 to 109° apart), 1 N at 1.48 Å and 1 C at 1.51 Å (N–C–C 107 to 112°)", "C2 and C4": "2 O at 1.25 to 1.26 Å (126 to 127° apart) and 1 C at 1.55 Å", "P1 and P2": "1 H at 1.40 Å and 3 O at 1.49 to 1.59 Å", "O1, O3, O6 and O10": "1 P at 1.49 to 1.52 Å and 1 Mg at 2.03 to 2.07 Å", "O2 and O9": "1 H at 0.99 Å and 1 P at 1.59 Å", "O4 and O8": "1 C at 1.25 to 1.26 Å and 1 Mg at 2.10 to 2.15 Å", "O5 and O7": "1 C at 1.25 to 1.26 Å"}, "lowest_mixture_of_other_formulas": [{"formula": "(NH4)2Mg3(HPO4)4·8H2O", "space_group": "P-1", "share_of_atoms": 0.427, "formation_energy_eV_per_atom": -1.565, "structure_is_from": "the Materials Project"}, {"formula": "(NH4)2HPO4", "space_group": "P2_1/c", "share_of_atoms": 0.373, "formation_energy_eV_per_atom": -1.097, "structure_is_from": "the Materials Project"}, {"formula": "C", "share_of_atoms": 0.121}, {"formula": "Mg2P2O7·2H2O", "space_group": "P2_1/c", "share_of_atoms": 0.079, "formation_energy_eV_per_atom": -2.218, "structure_is_from": "the Materials Project"}], "energy_above_that_mixture_meV_per_atom": 142}, "measured": ["Measured at 293 K: a = 7.331 Å, b = 9.091 Å, c = 8.780 Å and β = 93.71° (Luo et al., Dalton Transactions, 2023; COD 7713413). The relaxed volume is 3.7% smaller. In the measured cell, the relaxed fractional coordinates put every atom but H within 0.09 Å of its measured place, and every H within 0.26 Å. A measured place of H is often rough, above all where it was found with X-rays, which hardly see H and put it too near the atom that it is bonded to.", "Measured: volume 8.85 Å³/atom (293 K, diffraction)."], "structure": {"cell": {"a": 7.194, "b": 9.052, "c": 8.664, "beta": 94.61}, "sites": [["N", "2a", 0.0123, 0, 0.322], ["N", "2a", 0.4764, 0.8274, 0.2727], ["H", "2a", 0.0597, 0.4339, 0.7606], ["H", "2a", 0.0412, 0.102, 0.2745], ["H", "2a", 0.0731, 0.5132, 0.59], ["H", "2a", 0.1115, 0.151, 0.6082], ["H", "2a", 0.1541, 0.8182, 0.424], ["H", "2a", 0.1898, 0.7946, 0.8781], ["H", "2a", 0.219, 0.8448, 0.1445], ["H", "2a", 0.2638, 0.9906, 0.4647], ["H", "2a", 0.3038, 0.061, 0.8844], ["H", "2a", 0.3335, 0.0142, 0.1869], ["H", "2a", 0.3808, 0.6736, 0.611], ["H", "2a", 0.4495, 0.719, 0.3013], ["H", "2a", 0.438, 0.3808, 0.6435], ["H", "2a", 0.4581, 0.3224, 0.8287], ["Mg", "2a", 0.2461, 0.4215, 0.0491], ["C", "2a", 0.1893, 0.9245, 0.3749], ["C", "2a", 0.2129, 0.3278, 0.3639], ["C", "2a", 0.2994, 0.9071, 0.2345], ["C", "2a", 0.3149, 0.4785, 0.3722], ["P", "2a", 0.1225, 0.118, 0.8589], ["P", "2a", 0.361, 0.7259, 0.8582], ["O", "2a", 0.0035, 0.5368, 0.0415], ["O", "2a", 0.0609, 0.0809, 0.6825], ["O", "2a", 0.1359, 0.2843, 0.8772], ["O", "2a", 0.1635, 0.2795, 0.2308], ["O", "2a", 0.1872, 0.2685, 0.4907], ["O", "2a", 0.3398, 0.5625, 0.8845], ["O", "2a", 0.3541, 0.5306, 0.5053], ["O", "2a", 0.3493, 0.5378, 0.2471], ["O", "2a", 0.3951, 0.7591, 0.6828], ["O", "2a", 0.4893, 0.3051, 0.0424]], "relaxed_in": "r²SCAN+rVV10", "before_relaxation": {"source": "a measured one from the Crystallography Open Database", "space_group": "P2_1", "cell": {"a": 7.331, "b": 9.091, "c": 8.78, "beta": 93.71}, "sites": [["N", "2a", 0.0175, 0, 0.3177], ["N", "2a", 0.4767, 0.8292, 0.2763], ["H", "2a", 0.0406, 0.4468, 0.7553], ["H", "2a", 0.0446, 0.0879, 0.2808], ["H", "2a", 0.054, 0.511, 0.6049], ["H", "2a", 0.1115, 0.1517, 0.635], ["H", "2a", 0.1602, 0.8279, 0.4127], ["H", "2a", 0.2109, 0.7837, 0.8918], ["H", "2a", 0.2329, 0.8558, 0.1566], ["H", "2a", 0.2526, 0.9808, 0.4518], ["H", "2a", 0.2816, 0.0651, 0.8942], ["H", "2a", 0.3292, 0.0058, 0.1985], ["H", "2a", 0.3767, 0.6773, 0.6401], ["H", "2a", 0.4524, 0.7395, 0.3099], ["H", "2a", 0.4584, 0.3784, 0.6512], ["H", "2a", 0.4595, 0.3224, 0.8063], ["Mg", "2a", 0.2484, 0.4201, 0.0516], ["C", "2a", 0.1878, 0.924, 0.372], ["C", "2a", 0.212, 0.3327, 0.364], ["C", "2a", 0.3021, 0.9087, 0.237], ["C", "2a", 0.3144, 0.4825, 0.3697], ["P", "2a", 0.1208, 0.1199, 0.8619], ["P", "2a", 0.3642, 0.7221, 0.8626], ["O", "2a", 0.0084, 0.5386, 0.0467], ["O", "2a", 0.0696, 0.0869, 0.6874], ["O", "2a", 0.136, 0.2832, 0.8828], ["O", "2a", 0.1652, 0.2844, 0.2351], ["O", "2a", 0.1848, 0.2765, 0.4887], ["O", "2a", 0.3426, 0.5607, 0.8893], ["O", "2a", 0.3511, 0.5348, 0.4989], ["O", "2a", 0.3509, 0.5378, 0.246], ["O", "2a", 0.3943, 0.753, 0.6895], ["O", "2a", 0.4882, 0.3004, 0.044]]}}, "notes_on_the_results": {"notes": ["DFT reaches this structure both by itself and after a learned potential has taken the relaxation's first steps. No distortion of lower symmetry was looked for, except any that an order of spins or orbitals brings, so the crystal may be unstable against one.", "Through its 6 O, Mg shares corners with 4 P. Through its 3 O, each P shares corners with 2 Mg. That count leaves out N and C.", "The strongest bonds, judged by their lengths, form layers and separate C₂H₁₀N₂ groups, and the shortest contact between those is H–O at 1.59 Å. That joins two of one kind of part, and not parts of different kinds. Between atoms other than H it is O–O at 2.58 Å.", "The relaxed crystal is itself among the listed phases, and the Materials Project or the COD lists a sample in its space group.", "No moments survive from a start with parallel spins.", "The band gap is direct, at the zone-boundary point k = (0, 0, 0.5). Here k is in the reciprocal axes of the conventional cell."]}, "run_times": {"relaxation_and_ground_state": ["The learned potential PET-MAD, first guess at the structure, which DFT may not use (66 atoms): 52 s on 4 vCPUs (AMD EPYC).", "r²SCAN+rVV10 single point, 2 runs (66 atoms, spin-polarised): 20 s (16 k-points) and 25 s (3×3×3 k-mesh) on 16 vCPUs (AMD EPYC).", "r²SCAN+rVV10 relaxation, 4 runs (66 atoms): from 15 s (12 k-points, 3 steps) to 55 s (3×3×3 k-mesh, 11 steps) on 16 vCPUs (AMD EPYC), summing to 2.1 min.", "r²SCAN+rVV10 single point with band energies, 2 runs (66 atoms, 24 k-points): 18 s (bands at 11 k-points) and 45 s (bands at 57 k-points) on 16 vCPUs (AMD EPYC).", "Together these used 66 vCPU-minutes."]}}